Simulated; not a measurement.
{"material": "amorphous Si₅₆B₄₄ oxynitride with 22% N", "nominal_atomic_percent": {"B": 16.9, "N": 13.55, "O": 48.04, "Si": 21.51}, "how_its_cells_were_made": "The learned potential PET-MAD-S 1.6 cooled 6 melts of about 100 atoms (starting temperature 4000 to 4500 K) at 110 to 120 K/ps, with its pressure corrected to DFT's, to 45% of their starting temperature, and then to 300 K in a few ps. VASP, in r²SCAN+rVV10 without spin, then relaxed each glass's atoms and volume at 0 K. Springs kept the hot anions from pairing. So fast a quench leaves more disorder than a real glass has, and the composition may really crystallise or unmix.", "cell": "Number 5 of 6. One cell's values scatter about the glass's.", "atoms_in_the_cell": {"B": 16, "N": 14, "O": 47, "Si": 22}, "structure": {"method": "A learned potential's quench, last relaxed in r²SCAN+rVV10 by our DFT code.", "cubic_cell_side_angstrom": 10.908, "positions_angstrom": {"B": [[10.03, 2.54, 7.29], [4.93, 1.34, 2.64], [0.04, 4.71, 4.32], [6.84, 10.8, 3.57], [6.07, 6.49, 4.55], [8.15, 7.6, 1.5], [8.04, 2.87, 5.65], [2.49, 5.49, 3.67], [0.64, 2.52, 3.27], [5.71, 8.22, 8.51], [10.84, 0.47, 2.35], [1.55, 10.36, 1.1], [0.98, 3.26, 9.02], [5.4, 8.86, 3.85], [3.22, 8.03, 6.64], [4.74, 10.0, 6.94]], "N": [[9.01, 7.95, 8.0], [5.18, 7.71, 9.78], [5.59, 1.69, 1.35], [0.42, 10.05, 1.97], [5.19, 7.45, 4.03], [9.0, 8.22, 2.56], [5.7, 0.8, 3.77], [7.48, 6.73, 4.52], [5.19, 0.48, 6.7], [6.71, 9.42, 3.98], [5.46, 9.56, 8.11], [3.38, 3.19, 0.43], [1.21, 5.54, 4.32], [10.68, 3.43, 8.24]], "O": [[0.52, 8.19, 3.87], [6.65, 4.35, 0.43], [10.83, 7.1, 6.15], [2.02, 0.73, 0.95], [0.26, 8.12, 9.71], [7.62, 0.36, 0.43], [7.24, 1.78, 5.76], [8.39, 6.33, 1.08], [7.96, 2.68, 1.86], [4.22, 9.3, 3.21], [9.21, 3.04, 6.34], [5.73, 1.03, 9.55], [5.73, 3.89, 2.87], [4.52, 7.55, 1.32], [7.7, 0.25, 8.09], [2.29, 3.49, 8.71], [5.29, 10.01, 0.39], [2.1, 9.37, 0.31], [1.45, 2.99, 2.3], [0.42, 1.16, 3.41], [7.05, 8.25, 0.99], [9.95, 1.08, 1.5], [7.66, 5.97, 9.44], [2.47, 6.95, 10.32], [10.06, 1.18, 7.54], [2.78, 6.65, 2.96], [3.42, 7.36, 7.84], [3.62, 1.66, 2.75], [2.42, 7.51, 5.67], [8.03, 0.29, 3.03], [3.81, 9.24, 6.31], [7.66, 3.95, 4.91], [6.4, 7.38, 7.67], [3.38, 4.49, 3.8], [0.5, 7.49, 1.29], [9.71, 10.3, 9.54], [8.25, 5.66, 6.84], [0.6, 3.02, 10.35], [9.78, 5.39, 4.55], [9.25, 4.36, 10.64], [5.53, 5.34, 5.07], [9.04, 8.86, 5.27], [10.9, 3.37, 4.11], [10.82, 9.42, 7.33], [8.96, 1.94, 9.76], [4.06, 5.21, 9.41], [4.83, 2.84, 5.23]], "Si": [[10.75, 8.48, 2.43], [2.63, 2.16, 1.51], [10.18, 8.95, 8.78], [5.53, 8.4, 0.39], [1.34, 7.97, 10.89], [3.26, 3.92, 9.94], [6.1, 0.23, 8.18], [8.09, 8.31, 4.06], [4.01, 7.67, 2.85], [5.66, 1.45, 5.37], [6.01, 0.54, 0.18], [4.89, 4.11, 4.24], [8.36, 1.12, 1.67], [3.77, 6.82, 9.35], [7.93, 5.26, 10.86], [9.96, 3.2, 9.83], [6.43, 3.2, 1.59], [7.85, 6.7, 8.01], [9.88, 8.34, 6.54], [1.02, 7.11, 4.97], [9.11, 0.66, 8.75], [8.33, 5.41, 5.23]]}}, "density": {"method": "The volume that VASP's r²SCAN+rVV10 gave after the learned potential's quench.", "known_error": "It was 4% from the measured density (root mean square) in 45 oxide glasses and dense films.", "g_per_cm3": 2.22}, "thermal_conductivity": {"method": "Calculated by the harmonic theory of Allen and Feldman, in r²SCAN+rVV10 without spin, by our plane-wave PAW DFT code. That relaxed the cell's atoms again at its volume, to 0.003 eV/Å, and found its force constants by perturbation theory, at 500 eV and Γ. They were interpolated to 4×4×4 wavevectors, with the long-ranged forces of the Born charges. A mode's diffusivity sums its couplings to the others by the heat flux, and we gave that sum's delta function a Gaussian's standard deviation of 1.9 meV, which is four spacings of the lower half of the modes. The modes have Bose–Einstein statistics, and the structure is frozen at every temperature. Anharmonicity, the long free paths of sound waves, any electrons' heat and a film's interfaces are left out.", "known_error": "It usually reads low, and it failed its check on films. For about 55 bulk oxide glasses at room temperature, it gave a median 0.8 of the measured value, and 0.65 to 1.1 for eight in ten. About a quarter of those were measured as diffusivities, which we multiplied by our own heat capacities. For 19 oxide and nitride films the median was 0.8 too, but that range was 0.5 to 1.6, and it predicted the changes between one laboratory's films no better than assuming none. In–Zn and In–Ga–Zn oxides read 0.45 to 0.75, and no oxide of Hf or Zr could be checked. Other temperatures are nearly unchecked, and the cold values can be much lower still, as Si₃N₄'s was at 100 K.", "at_300_k_w_per_m_k": 0.832, "along_x_y_and_z_at_300_k_w_per_m_k": [0.763, 0.937, 0.797], "by_temperature_w_per_m_k": {"100 K": 0.371, "150 K": 0.539, "200 K": 0.664, "250 K": 0.759, "300 K": 0.832, "400 K": 0.938, "500 K": 1.01, "600 K": 1.05}}, "dielectric_response": {"method": "Perturbation theory in r²SCAN+rVV10 by our DFT code, on a shifted 2×2×2 mesh, with the ions' part from the harmonic modes at Γ. One soft mode can dominate that part in a cell.", "known_error": "These weren't themselves checked against measurements. In 356 oxide cells both constants were a median 2% above those of a method in VASP, whose static constant erred by about 25% against measured oxides. That one was 1.6 to 1.8 times too high for five of nine films with much La or Zr, and only 0.4 to 0.6 of the four highest measured constants, those of Nb₂O₅, SrTa₂O₆, LaLuO₃ and a bismuth borate.", "electronic_dielectric_constant": 2.46, "static_dielectric_constant": 4.24, "mean_born_charges_e": {"B": 2.14, "N": -1.92, "O": -1.66, "Si": 3.21}}, "run_times": ["r²SCAN+rVV10 relaxation, perturbation theory with a field and Allen–Feldman sums in our DFT code (99 atoms): 415 s on 16 vCPUs (AMD EPYC)."]}